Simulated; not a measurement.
{"film": "amorphous In–Ga–Zn oxide (In:Ga:Zn = 10:1:1)", "defect": "one added H", "series": "Added H atoms in amorphous In–Ga–Zn oxide (In:Ga:Zn = 10:1:1), from site to site", "method": "Plane-wave PAW DFT in our DFT code, at the one k-point (¼, ¼, ¼) and at the film's own fixed lattice. r²SCAN found the structures, with the middle of a smooth cutoff at 330 eV in the searches and then at 540 eV. HSE06, DD-PBE0 and HISS are single points at those structures, at 510 eV. DD-PBE0 has 1/ε∞ = 0.25 of exact exchange, by the film's calculated ε∞, and HISS is a double range-separated hybrid. An even number of electrons was relaxed without spin, and then tested for a lower magnetic state in r²SCAN, but in the hybrids only at saddles with a narrow gap. \"HSE06, relaxed\" is no single point, but has each structure converged again in HSE06. At each charge DFT relaxed starting structures about the site, and for a full shell that stayed there a learned potential proposed more. The lowest form at the site was taken, which needn't be the lowest in the cell. Where hops were searched, it then settled, step by step, into any lower minimum that it reaches with its electrons kept, either over less than 0.2 eV or, if that minimum is no hop away, by a way no higher than its lowest hop. Values are for the settled form unless they say otherwise. H was searched throughout one sphere, of radius 3.5 Å about an O, so its forms lie at different places. At +1 it's a hydroxyl. At −1 it was searched as H⁻ on metal, and separately as a hydroxyl beside two electrons that metals trap within 4.2 Å of the H, and a level takes the lower of those in each method unless it says otherwise. That second search mostly began by drawing two metals together as the O between them made way. It had no learned potential, hops or settling, so how fast its form arises is unknown, and charge 0 wasn't started from it. A hop moves an O or H by over 1.5 Å to another site, or changes what an H is bonded to. It keeps any trapped electrons at every minimum and saddle on its way, and in r²SCAN has a barrier back of at least 0.15 eV. Its barrier is r²SCAN's highest saddle over the start, with no zero-point energy or correction for images. Where it has several, those within 0.1 eV of that one were tested too, and some lower ones, as where its prefactor is large. Its rate adds the waiting time over any of them that lengthens the wait by a quarter or more in some method. An untested one may still be the slowest. A rate is along that one way, and counts no time in any minimum but the start. A hop's end may fall further. A single hop may be undone, so these aren't the activation energies of diffusion. Climbing-image nudged elastic bands (NEBs) ran towards the likeliest neighbouring minima. A saddle was sought at each hump, and any that converged was relaxed down both sides, until saddles, or NEBs with no hump, joined the two ends, or a few rounds had run. The lowest hops found are given, with each sort of end in turn. Rates are from harmonic transition-state theory with quantum modes and no thermal expansion, times Skodje and Truhlar's tunnelling factor for a parabolic barrier. A prefactor is one saddle's rate divided by exp(−barrier/kT), so it includes the zero-point energy, which the barrier leaves out. Every method's rate has r²SCAN's prefactor, in which any other mode within 15 cm⁻¹ of zero counts as 15. The modes are the whole cell's, at the lower cutoff. Structures and charges are r²SCAN's. In, Ga and Zn count as bonded to O within 2.65, 2.35 and 2.5 Å, and to H within 2.45, 2.2 and 2.25. A bond to O is broken or made if it passes that by 0.15 Å on both sides. Coordinates are in Å from the O, the vacant site, the H or the middle of two H.", "film's_making": "The film is modelled by 7 cubic, periodic and stoichiometric cells of 177 atoms, with no surface and no hydrogen of their own. A learned potential cooled each from a melt, at 30 K/ps from 1,900 to 700 K, at no pressure. Most compositions were cooled more slowly, but those like this one then tend to crystallise. 1 more of this film's cells was dropped for beginning to crystallise. r²SCAN relaxed the cells to zero pressure, though a cube keeps a shear stress of about 1 GPa, and aged them: it put a vacancy (neutral, and +2) or a proton at each O, or a hydride beside each metal atom, relaxed, undid that and relaxed again, and kept any form that was over 0.04 eV lower with no O–O or metal–metal bond. A wider search can still find lower ones. A sputtered or ALD film isn't made so, and its structure may differ.", "known_errors": "At 34 sites r²SCAN's search was repeated with twice the effort and another seed. Of their 50 lowest barriers, 37 stayed within 0.05 eV. The rest moved by a median of 24%, and three several-fold, mostly as the defect began in another form. At the full cutoff and with opposite finite differences, 12 hops' r²SCAN prefactors moved by 0.08 of a decade (root mean square; 20%), but the harmonic approximation itself wasn't tested. Converged again in cells eight times as large, in r²SCAN at the lower cutoff, 61 barriers moved by 0.10 eV (root mean square; 12% of their mean), and most where the defect rearranges the film widely. Nine more had saddles whose filled level lay over r²SCAN's conduction edge or within 0.3 eV of it, and at least four of those ionised. Even with their electrons kept at the defect, the nine fell by 25% on average (17% in HSE06 at those structures), and two by over 75%. At the same structures, 31 r²SCAN barriers differed in VASP by 0.05 eV (root mean square; 6%). Against the RPA at the same structures, 36 barriers of defects with H were on average 12% lower in r²SCAN, and 7 to 8% in HSE06 and DD-PBE0, while HISS's scattered by 12%. For 24 of bare vacancies, the root mean square difference was 5% in HSE06 and DD-PBE0, 10% in r²SCAN and 14% in HISS. ", "lab_check": "We found no measurement of single hops in a film, or of H⁻'s, so only H⁺'s long-range diffusion was tested. For H⁺ in crystalline In₂O₃, HSE06's diffusivity at 450 °C was 6 times the measured one, within our bar of 30 times, but its activation energy was 44% (0.21 eV) too high, which misses our bar of 25%. In amorphous InGaZnO₄, HSE06's diffusivity (a geometric mean of eight cells) was off from four measured ones by a factor of 12 (from the logarithms' root mean square), within the bar of 30, being about 12 times too low at 100 °C and 19 times too high at 400. Its activation energy was 54% (0.44 eV) over the slope through those four, which misses the bar of 25%, and the other methods' were 46 to 68% over. The search was widened after the first comparison, in which HSE06 had a factor of 14 and 61%. The four are from one study, by way of a later paper's figure, of films rich in H whose ratio we took to be 1:1:1, and don't lie on one line: deuterium's slope up to 200 °C is 0.89 eV, and H's from 300 °C is 1.29. In crystalline ZnO, where we set no bar as measured slopes disagree, HSE06's diffusivity at 300 °C was about 85 times two measured ones, which traps may lower. Models of films' anneals and transistors' drift that were built on like calculations have missed their tests against measurements.", "cell": {"atoms": "In60 Ga6 Zn6 O105", "side_Å": 13.43, "film's_density_g/cm³": 6.57}, "site": "cell 7, site 128, an O that was chosen at random, apart from its cell's others", "charges": [{"charge": "+1", "start": {"hydrogen_is": "a hydroxyl", "hydrogen": [{"nearest_O_Å": 0.966, "next_O_Å": 2.52, "between_those_O_Å": 3.41, "nearest_O's_metals": "In at 2.14 Å (5 O), In at 2.17 Å (6 O)", "Bader_charge_e": 0.6}]}, "search": "45 relaxations at neighbouring places, 75 NEBs and 87 saddles", "hops": [{"hop": "the proton moves to another O", "saddles_on_the_way": 1, "H_moves_Å": [1.67], "film's_change": {"furthest_move": "Ga by 0.91 Å", "move_over_0.5_Å": "1 Ga, 2 In and 1 O", "bonds_broken": "2 In–O and 1 Ga–O", "bonds_made": "2 In–O and 1 Ga–O"}, "saddle": {"its_unstable_mode_moves_most": "H", "hydrogen": [{"nearest_O_Å": 1.224, "next_O_Å": 1.28, "between_those_O_Å": 2.5, "nearest_O's_metals": "Ga at 1.94 Å (4 O), In at 2.20 Å (5 O), In at 2.55 Å (6 O)", "Bader_charge_e": 0.62}], "atoms_within_3.5_Å_of_the_moving_H_xyz": "H 0.00 0.00 0.00; O 0.25 -1.11 0.46; O -0.34 1.19 -0.34; Ga -1.60 -1.52 0.89; Zn 1.34 2.04 -0.31; O -2.49 -1.02 -0.63; O 0.11 -0.10 -3.04; In 1.93 -1.65 1.77; In -0.95 1.56 -2.58; In -1.30 2.90 0.93; O -2.30 -0.72 2.36", "imaginary_wavenumber_cm⁻¹": 1118}, "end": {"hydrogen_is": "a hydroxyl", "hydrogen": [{"nearest_O_Å": 0.974, "next_O_Å": 2.28, "between_those_O_Å": 3.12, "nearest_O's_metals": "Zn at 1.91 Å (4 O), In at 2.37 Å (5 O), In at 2.42 Å (5 O)", "Bader_charge_e": 0.61}]}, "end_over_the_start_eV": {"r²SCAN": 0.05, "HSE06": 0.12, "DD-PBE0": 0.12, "HISS": 0.25, "HSE06, relaxed": 0.12}, "barrier_eV": {"r²SCAN": 0.54, "HSE06": 0.7, "DD-PBE0": 0.71, "HISS": 1.0, "HSE06, relaxed": 0.67}, "barrier's_range_across_methods": {"eV": 0.46, "percent_of_their_mean": 63}, "repeats": [{"method": "Exact exchange with RPA correlation in our DFT code, on r²SCAN's orbitals, with a screening cutoff of 200 eV and at the same k-point and structures. The program warns of so coarse a mesh, but in one InGaZnO₄ cell a 2×2×2 one moved a level and two barriers by under 0.01 eV (about 1% of a barrier).", "barrier_eV": 0.78}], "zero-point_change_eV": -0.18, "rates": {"100 °C": {"prefactor_THz": 11000.0, "log10_of_the_rate_per_second": {"r²SCAN": 8.8, "HSE06": 6.6, "DD-PBE0": 6.5, "HISS": 2.6, "HSE06, relaxed": 7.0}, "range_in_decades": 6.2, "H's_rate_over_D's": 5.9}, "250 °C": {"prefactor_THz": 2000.0, "log10_of_the_rate_per_second": {"r²SCAN": 10.1, "HSE06": 8.5, "DD-PBE0": 8.5, "HISS": 5.7, "HSE06, relaxed": 8.8}, "range_in_decades": 4.4, "H's_rate_over_D's": 3.4}, "400 °C": {"prefactor_THz": 850.0, "log10_of_the_rate_per_second": {"r²SCAN": 10.9, "HSE06": 9.7, "DD-PBE0": 9.6, "HISS": 7.5, "HSE06, relaxed": 9.9}, "range_in_decades": 3.4, "H's_rate_over_D's": 2.6}}}, {"hop": "the proton moves to another O", "saddles_on_the_way": 2, "at_the_highest": "a rearrangement on the way", "H_moves_Å": [1.61], "film's_change": {"furthest_move": "Ga by 2.15 Å", "move_over_0.5_Å": "1 Ga, 5 In and 6 O", "bonds_broken": "4 In–O and 2 Ga–O", "bonds_made": "5 In–O and 3 Ga–O"}, "saddle": {"its_unstable_mode_moves_most": "H", "hydrogen": [{"nearest_O_Å": 0.979, "next_O_Å": 1.92, "between_those_O_Å": 2.64, "nearest_O's_metals": "Ga at 1.98 Å (4 O), In at 2.32 Å (5 O), In at 2.33 Å (6 O)", "Bader_charge_e": 0.61}], "atoms_within_3.5_Å_of_the_moving_H_xyz": "H 0.00 0.00 0.00; O -0.09 -0.87 0.43; O -1.05 1.58 0.32; Ga -2.03 -0.72 0.79; Zn 0.48 2.40 -0.36; In 1.59 -1.37 1.96; In -0.41 -3.01 -0.45; O 2.33 -0.39 -1.99; O -0.63 0.49 -3.03; O -3.09 -0.45 -0.70; O 2.07 0.65 2.58; O -1.95 -2.62 1.20", "imaginary_wavenumber_cm⁻¹": 95}, "end": {"hydrogen_is": "a hydroxyl", "hydrogen": [{"nearest_O_Å": 0.988, "next_O_Å": 1.88, "between_those_O_Å": 2.86, "nearest_O's_metals": "In at 2.11 Å (5 O), In at 2.16 Å (5 O)", "Bader_charge_e": 0.62}]}, "end_over_the_start_eV": {"r²SCAN": -0.06, "HSE06": 0.35, "DD-PBE0": 0.35, "HISS": 0.87}, "barrier_eV": {"r²SCAN": 0.73, "HSE06": 0.9, "DD-PBE0": 0.91, "HISS": 1.16, "HSE06, relaxed": 0.86}, "barrier's_range_across_methods": {"eV": 0.44, "percent_of_their_mean": 48}, "zero-point_change_eV": -0.07, "rates": {"100 °C": {"prefactor_THz": 210.0, "log10_of_the_rate_per_second": {"r²SCAN": 4.5, "HSE06": 2.1, "DD-PBE0": 2.1, "HISS": -1.4, "HSE06, relaxed": 2.7}, "range_in_decades": 5.9, "H's_rate_over_D's": 1.1}, "250 °C": {"prefactor_THz": 160.0, "log10_of_the_rate_per_second": {"r²SCAN": 7.2, "HSE06": 5.5, "DD-PBE0": 5.5, "HISS": 3.0, "HSE06, relaxed": 5.9}, "range_in_decades": 4.2, "H's_rate_over_D's": 1.1}, "400 °C": {"prefactor_THz": 140.0, "log10_of_the_rate_per_second": {"r²SCAN": 8.7, "HSE06": 7.4, "DD-PBE0": 7.4, "HISS": 5.4, "HSE06, relaxed": 7.7}, "range_in_decades": 3.3, "H's_rate_over_D's": 1.1}}, "notes": ["At the end, relaxing in HSE06 led to another structure, with a move of 0.6 Å, so that has no value."]}, {"hop": "the proton moves to another O", "saddles_on_the_way": 2, "at_the_highest": "H turns on its O", "H_moves_Å": [3.35], "film's_change": {"furthest_move": "Ga by 1.97 Å", "move_over_0.5_Å": "1 Ga, 5 O and 2 In", "bonds_broken": "3 In–O and 2 Ga–O", "bonds_made": "2 In–O and 2 Ga–O"}, "saddle": {"its_unstable_mode_moves_most": "H", "hydrogen": [{"nearest_O_Å": 0.963, "next_O_Å": 2.77, "between_those_O_Å": 2.95, "nearest_O's_metals": "Ga at 1.87 Å (4 O), In at 2.19 Å (6 O)", "Bader_charge_e": 0.54}], "atoms_within_3.5_Å_of_the_moving_H_xyz": "H 0.00 0.00 0.00; O -0.49 -0.20 -0.80; Ga -2.09 0.76 -0.57; In 1.93 -1.03 1.33; In -0.60 -2.34 -1.23; O 0.94 -2.60 0.14; O 1.97 1.14 1.62; O -1.35 2.41 -0.85; O 0.38 -1.41 2.63; O -2.88 0.69 1.09; O -1.91 -2.51 0.46; Zn 0.35 3.07 -1.30", "imaginary_wavenumber_cm⁻¹": 276}, "end": {"hydrogen_is": "a hydroxyl", "hydrogen": [{"nearest_O_Å": 0.971, "next_O_Å": 2.0, "between_those_O_Å": 2.96, "nearest_O's_metals": "In at 2.14 Å (6 O), In at 2.26 Å (6 O), In at 2.43 Å (6 O)", "Bader_charge_e": 0.57}]}, "end_over_the_start_eV": {"r²SCAN": -0.24, "HSE06": -0.15, "DD-PBE0": -0.15, "HISS": 0.03, "HSE06, relaxed": -0.18}, "barrier_eV": {"r²SCAN": 0.79, "HSE06": 0.96, "DD-PBE0": 0.97, "HISS": 1.21, "HSE06, relaxed": 0.96}, "barrier's_range_across_methods": {"eV": 0.42, "percent_of_their_mean": 43}, "zero-point_change_eV": -0.07, "rates": {"100 °C": {"prefactor_THz": 100.0, "log10_of_the_rate_per_second": {"r²SCAN": 3.4, "HSE06": 1.0, "DD-PBE0": 1.0, "HISS": -2.4, "HSE06, relaxed": 1.1}, "range_in_decades": 5.7, "H's_rate_over_D's": 1.3}, "250 °C": {"prefactor_THz": 82.0, "log10_of_the_rate_per_second": {"r²SCAN": 6.3, "HSE06": 4.6, "DD-PBE0": 4.6, "HISS": 2.2, "HSE06, relaxed": 4.7}, "range_in_decades": 4.1, "H's_rate_over_D's": 1.3}, "400 °C": {"prefactor_THz": 75.0, "log10_of_the_rate_per_second": {"r²SCAN": 8.0, "HSE06": 6.7, "DD-PBE0": 6.6, "HISS": 4.8, "HSE06, relaxed": 6.7}, "range_in_decades": 3.2, "H's_rate_over_D's": 1.3}}}]}, {"charge": "−1", "start": {"hydrogen_is": "H on metal", "hydrogen": [{"nearest_O_Å": 2.56, "its_metals": "Ga at 1.63 Å (4 O)", "Bader_charge_e": -0.46}]}, "search": "22 relaxations at neighbouring places, 13 NEBs and 17 saddles", "ionising": "It can give electrons to the conduction band, as it becomes a hydroxyl. In r²SCAN the lowest such way found has its top 1.04 eV over the start. That is only an upper bound, and has no rate, since the band lies well over its true edge at this k-point.", "hops": [{"hop": "H moves among the metals", "saddles_on_the_way": 1, "H_moves_Å": [2.81], "film's_change": {"furthest_move": "O by 1.22 Å", "move_over_0.5_Å": "2 O", "bonds_broken": "1 In–O", "bonds_made": "1 In–O"}, "saddle": {"its_unstable_mode_moves_most": "O", "hydrogen": [{"nearest_O_Å": 2.436, "its_metals": "In at 1.88 Å (5 O), In at 2.14 Å (5 O)", "Bader_charge_e": -0.45}], "moving_O's_metals": "Zn at 1.94 Å (4 O), In at 2.15 Å (5 O), In at 2.61 Å (5 O)", "atoms_within_3.5_Å_of_the_moving_O_xyz": "O 0.00 0.00 0.00; Zn -1.91 0.32 -0.09; In 1.16 1.81 -0.08; In 0.42 0.43 -2.53; H -0.09 2.19 -1.42; In 1.06 -2.45 0.63; In -0.65 -0.57 2.65; O -0.92 -2.36 1.47; O 1.39 -1.09 2.44; O -2.39 0.50 1.85; O 2.32 1.01 -1.81; O 1.77 -2.28 -1.31; O -0.51 -1.31 -2.94; O -2.94 -1.25 -0.86; O 0.16 2.95 1.52; O 2.70 1.58 1.44", "imaginary_wavenumber_cm⁻¹": 130}, "end": {"hydrogen_is": "H on metal", "hydrogen": [{"nearest_O_Å": 2.487, "its_metals": "In at 1.96 Å (4 O), In at 1.98 Å (5 O)", "Bader_charge_e": -0.47}]}, "end_over_the_start_eV": {"r²SCAN": 0.26, "HSE06": 0.22, "DD-PBE0": 0.22, "HISS": 0.19}, "barrier_eV": {"r²SCAN": 0.48, "HSE06": 0.53, "DD-PBE0": 0.53, "HISS": 0.6}, "barrier's_range_across_methods": {"eV": 0.12, "percent_of_their_mean": 22}, "repeats": [{"method": "Exact exchange with RPA correlation in our DFT code, on r²SCAN's orbitals, with a screening cutoff of 200 eV and at the same k-point and structures. The program warns of so coarse a mesh, but in one InGaZnO₄ cell a 2×2×2 one moved a level and two barriers by under 0.01 eV (about 1% of a barrier).", "barrier_eV": 0.55}], "zero-point_change_eV": -0.03, "rates": {"100 °C": {"prefactor_THz": 12.0, "log10_of_the_rate_per_second": {"r²SCAN": 6.6, "HSE06": 5.9, "DD-PBE0": 5.9, "HISS": 5.0}, "range_in_decades": 1.6, "H's_rate_over_D's": 1.1}, "250 °C": {"prefactor_THz": 9.7, "log10_of_the_rate_per_second": {"r²SCAN": 8.4, "HSE06": 7.9, "DD-PBE0": 7.9, "HISS": 7.2}, "range_in_decades": 1.1, "H's_rate_over_D's": 1.1}, "400 °C": {"prefactor_THz": 9.0, "log10_of_the_rate_per_second": {"r²SCAN": 9.4, "HSE06": 9.0, "DD-PBE0": 9.0, "HISS": 8.5}, "range_in_decades": 0.9, "H's_rate_over_D's": 1.1}}, "notes": ["At the saddle, relaxing in HSE06 led to another structure, with a move of 0.5 Å, so that has no value.", "At the end, relaxing in HSE06 led to another structure, with a move of 0.6 Å, so that has no value."]}], "notes": ["1 of the lowest hops didn't hold at the full cutoff.", "At the start, relaxing in HSE06 led to another structure, with a move of 0.6 Å, so that has no value."]}], "note_on_the_runs": "A run of rough relaxations has up to four, with the time of all and the steps of the longest.", "run_times": ["rough r²SCAN relaxations of a search, in our DFT code, 11 runs (178 atoms): 86 to 433 s each on 8 vCPUs (AMD EPYC, Intel Xeon).", "rough r²SCAN bands, with their saddles and descents, in our DFT code, 88 runs (178 atoms): 99 to 3,938 s each on 8 vCPUs (AMD EPYC, Intel Xeon).", "rough r²SCAN relaxations of a search, in our DFT code, 8 runs (178 atoms): 364 to 760 s each on 4 vCPUs (AMD EPYC, Intel Xeon).", "r²SCAN saddle search and single point, in our DFT code, 5 runs (178 atoms): 270 to 860 s each on 8 vCPUs (AMD EPYC, Intel Xeon).", "single points in HSE06, DD-PBE0, HISS, with the search for lower states, in our DFT code, 9 runs (178 atoms): 43 to 137 s each on one H100.", "HSE06 saddle search and single point, in our DFT code, 4 runs (178 atoms): 54 to 109 s each on one H100.", "r²SCAN relaxation and single point, in our DFT code, 5 runs (178 atoms): 329 to 840 s each on 8 vCPUs (Intel Xeon).", "HSE06 relaxation and single point, in our DFT code, 5 runs (178 atoms): 25 to 37 s each on one H100.", "the whole cell's rough r²SCAN force constants, by finite differences, in our DFT code, 7 runs (178 atoms): 212 to 319 s each on one H100.", "single point with r²SCAN, then the RPA, in our DFT code, 4 runs (178 atoms): 369 to 387 s each on one H100.", "single points in r²SCAN, HSE06, DD-PBE0, HISS, with the search for lower states, in our DFT code, 2 runs (178 atoms): 65 to 66 s each on one H100."]}